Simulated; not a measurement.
{"formula": "Mg3Te2Se", "space_group": "Cc", "property": "refractive index and optical absorption", "method": {"name": "r²SCAN+rVV10 by independent particles, moved to HSE06's gap, without excitons, local fields, phonons or spin–orbit coupling", "program": "dft", "known_error": "In our tests on 54 crystals with direct gaps over 1.2 eV, it missed the refractive index measured below the gap by 3% on average, while Abbe numbers were about a quarter too high, and absorption near the edge was often only half the measured."}, "notes": ["If p, d or f levels of Te form a band edge, spin–orbit coupling mixes them, which can shrink the spread between polarisations.", "The onsets share the error of HSE06's gap. In our tests on 150 semiconductors to which it gave 1 to 4 eV, HSE06 missed the measured gap by 0.3 eV on average, and was up to about 1 eV too narrow in ionic ones.", "The remaining notes are on the crystal's structure and ground state.", "The gap in r²SCAN+rVV10 is typically 20 to 30% too narrow, by our tests.", "With spin–orbit coupling a gap in r²SCAN+rVV10 is usually too narrow, so it needn't be nearer the real one than the gap without."], "caution": "Some of these results are doubtful; see the notes after them.", "structure": {"cell": {"a": 7.672, "b": 13.301, "c": 7.658, "beta": 109.33}, "sites": [["Mg", "4a", 0, 0.0735, 0], ["Mg", "4a", 0.0055, 0.239, 0.5225], ["Mg", "4a", 0.0302, 0.416, 0.023], ["Te", "4a", 0.3851, 0.0843, 0.1393], ["Te", "4a", 0.3874, 0.254, 0.6392], ["Se", "4a", 0.3868, 0.4202, 0.1406]], "relaxed_in": "r²SCAN+rVV10", "starting_structure": "a calculated one from the Alexandria database"}, "values": {"refractive_index_at_long_wavelengths": 2.23, "electronic_permittivity": 4.97, "refractive_index_at_589_nm": 2.35, "birefringence_at_long_wavelengths": 0.002, "birefringence_at_589_nm": 0.001, "abbe_number": 14, "onset_of_direct_absorption_at_1_per_μm_eV": 3.29, "onset_above_band_gap_eV": 0.09, "onset_of_direct_absorption_at_10_per_μm_eV": 4.26, "direct_absorption_at_589_nm_per_μm": 0, "efficiency_of_an_ideal_solar_cell_0.5_μm_thick_by_direct_absorption_percent": 2.3}, "ground_state": {"method": "r²SCAN+rVV10", "program": "dft", "energy_above_hull_meV_per_atom": 18, "magnetic_order": "none"}, "notes_on_the_results": {"notes": ["Every transition is moved up by 0.26 eV, which makes the least direct gap 3.20 eV, as in HSE06. That is also its band gap.", "The transition across r²SCAN+rVV10's least direct gap, at Γ, is allowed: its Kane energy 2|p|²/m is 3.53 eV, as a mean over polarisations. Another strong transition lies only 0.09 eV higher, and isn't counted.", "Some polarisation reaches 1 per μm at 3.23 eV, and at 3.35 eV all of them do, a spread of 0.12 eV. The first polarisation lies along c and the last along b, 90° apart.", "Up to 10 eV, the mean ε₂, smoothed, has a peak of 14 at 5.5 eV.", "Spin–orbit coupling, which is left out, narrows the least direct gap by 0.22 eV, and may move the onsets by as much."]}, "run_times": {"this_property": ["HSE06 single point with band energies (12 atoms, 3×3×3 k-mesh, bands at 3 k-points): 38 s on 16 vCPUs (AMD EPYC).", "r²SCAN+rVV10 single point with independent-particle optics, 2 runs (12 atoms, 60 k-points): 55 s (1 k-point for the optics, 28 empty bands) and 14 min (65 empty bands) on 4 vCPUs (AMD EPYC).", "Together these used 70 vCPU-minutes."]}}